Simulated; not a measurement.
{"formula": "Cd2TeSe", "space_group": "I-42d", "property": "point defect", "of": {"defect": "Se vacancy"}, "method": {"name": "HSE06 supercell at one k-point, with the atoms held where r²SCAN+rVV10 left them after a search in PBEsol, and corrected for its size", "program": "VASP 6.6.1, with our DFT code for the band gap and the permittivities, and pydefect 0.10.1 for the correction", "known_error": "Seven anion vacancies' levels were 0.5 eV from measured ones on average."}, "notes": ["Charges from +2 to 0 were calculated, in a supercell of 48 atoms whose images lie 11.8 Å apart. There, at one mean-value k-point, away from Γ, VASP relaxed seven defect structures with PBEsol, and then, with r²SCAN+rVV10, the best at each charge that the defect held. A relaxation stops, often at its first step in the second functional, once it is predicted to gain under 4 meV more in the first or 8 meV in the second, and that gain is counted. One that runs out of steps may have up to 50 meV left. The size correction (after Kumagai and Oba) uses a static permittivity of 10.3.", "The remaining notes are on the crystal's structure and ground state.", "Without spin–orbit coupling, a narrow gap in r²SCAN+rVV10 of a compound of Sb, Te, Hg or Tl can be too wide as well as too narrow.", "With spin–orbit coupling a gap in r²SCAN+rVV10 is usually too narrow, so it needn't be nearer the real one than the gap without."], "caution": "Some of these results are doubtful; see the notes after them.", "values": {"host_band_gap_eV": 1.47, "stable_charges": [2, 0], "further_charges_may_be_stable": true, "transition_levels": [{"charges": "+2/0", "above_valence_band_eV": 1.03, "below_conduction_band_eV": 0.43}]}, "structure": {"cell": {"a": 6.308, "c": 12.609}, "sites": [["Cd", "8d", 0.2721, 0.25, 0.125], ["Te", "4a", 0, 0, 0], ["Se", "4b", 0, 0, 0.5]], "relaxed_in": "r²SCAN+rVV10", "starting_structure": "a calculated one from the Alexandria database"}, "ground_state": {"method": "r²SCAN+rVV10", "program": "our DFT code", "energy_above_hull_meV_per_atom": 7, "magnetic_order": "none"}, "notes_on_the_results": {"notes": ["VASP then ran HSE06 on three of the defect's structures and on the perfect cell, with the atoms held. Those are the states that were stable in r²SCAN or might become so, and the hybrid hasn't tested any other charge. The valence-band top is the perfect cell's highest level, moved by r²SCAN's step from its k-point to the true top, and the gap of 1.5 eV is HSE06's by our DFT code. These values leave out spin–orbit coupling, which narrows the ground state's gap by 0.19 eV.", "As the Fermi level rises through the gap, the defect's charge goes from +2 to 0. (+2/0) lies 1.03 eV above the valence-band top and 0.43 eV below the conduction-band bottom. It takes more than one electron at once (negative U), and there the charge +1 lies 0.38 eV higher by a hydrogen-like estimate. No negative state was found to be stable in the gap.", "Counting from the valence-band top, the study from r²SCAN+rVV10's energies, in the same gap, has (+2/0) at 0.79 eV.", "At a charge of +2, its 4 nearest Cd (at first 2.65 Å away) move about 0.7 Å outwards. At a charge of 0, its 4 nearest Cd (at first 2.65 Å away) move by up to 0.5 Å outwards and 0.7 Å inwards.", "No run was made at a negative charge, since the search stops where PBEsol shows no level of the defect's own for more electrons, so such a state isn't ruled out."]}, "run_times": {"this_property": ["Our DFT code, r²SCAN single point, 2 runs (8 atoms): 8 s (36 k-points) and 12 s (147 k-points) on 4 vCPUs (AMD EPYC).", "Our DFT code, r²SCAN single point with band energies, 3 runs (8 atoms): from 8 s (75 k-points, bands at 4 k-points) to 13 s (36 k-points, bands at 39 k-points) on 4 vCPUs (AMD EPYC), summing to 30 s.", "Our DFT code, HSE06 single point (8 atoms, 75 k-points): 37 s on 16 vCPUs (AMD EPYC).", "Our DFT code, r²SCAN DFPT Γ-point phonons, permittivity and Born charges with their ground state (8 atoms, 5×5×5 k-mesh, 7×7×7 k-mesh for the density and further k-points of its own for the field's response): 2.1 min on 16 vCPUs (AMD EPYC).", "pydefect, finite-size charge corrections, 8 runs: 1 to 3 s each on 4 vCPUs (AMD EPYC), summing to 15 s.", "Its runs, timed or not, include those on the perfect crystal, and the semilocal search for the defect's structures."]}}